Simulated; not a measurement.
{"formula": "CrNi5Al6", "space_group": "Cmmm", "property": "electric field gradients and quadrupole couplings", "method": {"name": "r²SCAN", "program": "our DFT code", "known_error": "In our tests on 74 crystals, none a known magnet or with a U, 83 quadrupole couplings lay typically 10% from the measured ones, but small ones can be far off, and in four salts with nearly degenerate d orbitals Fe's Mössbauer splittings were mostly 1.6 to 3 times too large."}, "notes": ["The gradients are for atoms at rest. Vzz is the tensor's principal value of largest size. A coupling is the size of eQVzz/h, for the isotope's tabulated quadrupole moment Q (Stone, IAEA, INDC(NDS)-0833, 2021). A site's number counts its element's sites in the structure's order.", "The gradients are those of the magnetic state, whose order, uneven filling of the orbitals or slight distortion can give a site a gradient or an asymmetry that the structure's symmetry forbids. Where it makes a site's atoms differ, the largest is given. An NQR line leaves out the hyperfine field of that order, which would split it.", "The remaining notes are on the crystal's structure and ground state.", "r²SCAN puts the magnetic metals Cr, Fe and Co too low in energy beside many of their compounds, so one that has been made can seem unstable, most of all where that element is among its competing phases.", "r²SCAN can give a metal moments that are too large, or that the real one lacks, and can choose the wrong order."], "caution": "Some of these results are doubtful; see the notes after them.", "structure": {"cell": {"a": 4.109, "b": 12.355, "c": 5.773}, "sites": [["Cr", "2a", 0, 0, 0], ["Ni", "2d", 0, 0, 0.5], ["Ni", "4i", 0, 0.3398, 0], ["Ni", "4j", 0, 0.3331, 0.5], ["Al", "4l", 0, 0.5, 0.2652], ["Al", "8n", 0, 0.172, 0.2548]], "relaxed_in": "r²SCAN", "starting_structure": "a calculated one from the Alexandria database"}, "values": {"sites": {"Cr": {"Vzz_1e21_V_per_m2": -0.74, "asymmetry": 0.51, "isotope": "53Cr", "quadrupole_coupling_size_MHz": 2.7, "highest_NQR_line_MHz": 1.41}, "Ni1": {"Vzz_1e21_V_per_m2": -0.12, "asymmetry": 0.06, "isotope": "61Ni", "quadrupole_coupling_size_MHz": 0.485, "highest_NQR_line_MHz": 0.243}, "Ni2": {"Vzz_1e21_V_per_m2": 0.6, "asymmetry": 0.6, "isotope": "61Ni", "quadrupole_coupling_size_MHz": 2.36, "highest_NQR_line_MHz": 1.25}, "Ni3": {"Vzz_1e21_V_per_m2": 0.9, "asymmetry": 0.17, "isotope": "61Ni", "quadrupole_coupling_size_MHz": 3.54, "highest_NQR_line_MHz": 1.78}, "Al1": {"Vzz_1e21_V_per_m2": 0.33, "asymmetry": 0.1, "Vzz_axis": "along b", "isotope": "27Al", "quadrupole_coupling_size_MHz": 1.18, "highest_NQR_line_MHz": 0.353}, "Al2": {"Vzz_1e21_V_per_m2": -0.52, "asymmetry": 0.82, "Vzz_axis": "along its bonds to Cr and Ni", "isotope": "27Al", "quadrupole_coupling_size_MHz": 1.84, "highest_NQR_line_MHz": 0.501}}}, "ground_state": {"method": "r²SCAN", "program": "our DFT code", "energy_above_hull_meV_per_atom": 56, "magnetic_order": "antiferromagnetic", "kind_of_order_is_decided_in_this_method": false}, "notes_on_the_results": {"notes": ["By Löwdin's projections, Al1's p orbital along the axis of Vzz holds 0.81 electrons, and the two across it 0.83 each on average; Al2's p orbital along the axis of Vzz holds 0.83 electrons, and the two across it 0.82 each on average. These counts move charge from anions to cations, so they compare only between sites with like neighbours, and to about 0.03 electron. In our tests an imbalance of under 0.2 electron followed the gradient poorly.", "The gradient at Ni1, Ni2 and Ni3 is less sure than the known error says. In our repeats of gradients over 0.3 × 10²¹ V/m² that passed our other checks, our DFT code's and VASP's sizes differed by over a quarter at 17 of 48 sites of Ni and 12 of 44 of Ir, against 4% of all others.", "At Cr, Ni1, Ni2 and Ni3, a coarser mesh of k-points may change the gradient by up to a quarter, or by 0.04 × 10²¹ V/m² where it is small.", "Where the asymmetry is near 1, Vzz's sign and axis say little.", "The remaining notes are on the crystal's structure and ground state.", "The magnetic order is undecided, since the lowest states are too close to rank with confidence."]}, "run_times": {"this_property": ["Our DFT code, r²SCAN single point with electric field gradients, 2 runs (24 atoms, spin-polarised): 47 s (288 k-points) and 79 s (648 k-points) on 16 vCPUs (AMD EPYC).", "Our DFT code, r²SCAN single point (24 atoms, 288 k-points, spin-polarised): 52 s on 16 vCPUs (AMD EPYC).", "Together these used 47 vCPU-minutes."]}}